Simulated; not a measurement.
{"formula": "K2BaSiTe4", "space_group": "I-42m", "property": "spin–orbit splittings at the band edges", "method": {"name": "r²SCAN with spin–orbit coupling", "program": "dft", "known_error": "In our tests on 11 semiconductors with no atom heavier than tellurium, r²SCAN's split-off energies were typically 5% under the measured ones (in Carrier and Wei, arXiv:cond-mat/0403409), while its gaps are usually too narrow, and its spin splittings have had only one test against measurement (Sakano et al., arXiv:1205.3005)."}, "notes": ["The bands, and so the gap, were made self-consistent with spin–orbit coupling, with no atom moved.", "Coordinates of k are in the reciprocal axes of the conventional cell.", "The remaining notes are on the crystal's structure and ground state.", "The gap in r²SCAN+rVV10 is typically 20 to 30% too narrow, by our tests."], "values": {"r²SCAN_gap_without_the_coupling_eV": 1.41, "r²SCAN_gap_with_the_coupling_eV": 1.36, "valence_top_at": "near k = (0.98, 0, 0)", "conduction_bottom_at": "zone-boundary point k = (1, 0, 0)", "valence_split_off_energy_eV": 0.42, "valence_spin_splitting_meV": 6, "valence_spin_splitting_coefficient_α_eV_Å": 0.21, "conduction_spin_splitting_meV": 0, "conduction_spin_splitting_coefficient_α_eV_Å": 0.05}, "structure": {"cell": {"a": 8.327, "c": 8.263}, "sites": [["K", "4c", 0, 0.5, 0], ["Ba", "2a", 0, 0, 0], ["Si", "2b", 0, 0, 0.5], ["Te", "8i", 0.1782, 0.1782, 0.3237]], "relaxed_in": "r²SCAN+rVV10", "starting_structure": "a calculated one, made by putting other elements into a structure from the Materials Project or the Crystallography Open Database and relaxing it with the learned potential PET-OMat"}, "ground_state": {"method": "r²SCAN+rVV10", "program": "dft", "energy_above_hull_meV_per_atom": 23, "magnetic_order": "none"}, "notes_on_the_results": {"notes": ["Without the coupling, the valence edge at the zone-boundary point k = (1, 0, 0) has three levels within 252 meV. With it, the second pair of levels there lies 198 meV lower than the first, and the third 563 meV lower. That fits one threefold level which the crystal field has split, with a split-off energy of 425 meV, though the levels' orbitals weren't examined.", "Without the coupling, the conduction edge isn't a threefold level that lies clear of the other bands, so it gets no split-off energy.", "Spins at the valence edge: the band's two branches lie 6.5 meV apart. The edge lies 0.016 Å⁻¹ from the zone-boundary point k = (1, 0, 0), where time reversal makes them meet, and 1.9 meV higher than the band there. Near that point they part by 2αk, with a linear coefficient α of 0.21 eV Å across [0 0 1] and next to nothing along it. The spins turn the opposite way to k as k goes round the point, in Dresselhaus's pattern. Their component along any one axis makes up at most 50% of their squared length, with each direction of k weighted by its splitting squared. Rashba's pattern makes up 0% of the spins' squared length, with the same weights.", "Spins at the conduction edge: the band's two branches lie within 1 meV of each other. Near the zone-boundary point k = (1, 0, 0) they part by 2αk, with a linear coefficient α of 0.05 eV Å across [0 0 1] and next to nothing along it. The spins turn the opposite way to k as k goes round the point, in Dresselhaus's pattern. Their component along any one axis makes up at most 50% of their squared length, with each direction of k weighted by its splitting squared. Rashba's pattern makes up 0% of the spins' squared length, with the same weights."]}, "run_times": {"this_property": ["r²SCAN single point, 2 runs (8 atoms): 10 s (32 k-points) and 14 s (192 k-points) on 4 vCPUs (Intel Xeon).", "r²SCAN single point with band energies, 2 runs (8 atoms, 32 k-points): 8 s (bands at 8 k-points) and 16 s (bands at 37 k-points) on 4 vCPUs (Intel Xeon).", "r²SCAN+SOC single point with band energies (8 atoms, 32 k-points, with a search for the band edges over many further k-points): 24 s on 16 vCPUs (Intel Xeon).", "Together these used 9.6 vCPU-minutes."]}}